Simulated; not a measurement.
{"formula": "In2SnO5", "space_group": "Pnma", "property": "lattice thermal conductivity", "of": {"temperature_K": 600}, "method": {"name": "the phonons' Boltzmann equation with three-phonon, four-phonon and isotope scattering, and wave-like tunnelling between branches, on forces from r²SCAN", "program": "The DFT code, phono3py 4.13 and FourPhonon 1.3, with our own scripts for the force constants", "known_error": "In our tests near 300 K, some in PBEsol, crystals that were too anharmonic for this method or had imaginary modes came out at 0.3 to 4 times the measured value."}, "notes": ["The crystal is taken as perfectly ordered, and any mixing of its elements on one kind of site, as in a solid solution, would usually lower the conductivity, and greatly if their masses differ widely.", "An element's sites are numbered in the order in which the structure lists them.", "Wavevectors q are in the reciprocal axes of the conventional cell.", "The values leave out spin–orbit coupling.", "The remaining notes are on the crystal's structure and ground state.", "The gap of an oxide of Zn, Cd, In or tetravalent Sn in r²SCAN is often half the real one."], "caution": "Some of these results are doubtful; see the notes after them.", "values": {"conductivity_W_per_m_K": null}, "structure": {"cell": {"a": 7.239, "b": 3.675, "c": 15.129}, "sites": [["In", "4c", 0.0914, 0.25, 0.092], ["In", "4c", 0.1479, 0.25, 0.7395], ["Sn", "4c", 0.1214, 0.25, 0.4269], ["O", "4c", 0.3033, 0.25, 0.3273], ["O", "4c", 0.3568, 0.25, 0.5078], ["O", "4c", 0.3862, 0.25, 0.1528], ["O", "4c", 0.4101, 0.25, 0.6838], ["O", "4c", 0.4263, 0.25, 0.9588]], "relaxed_in": "r²SCAN", "starting_structure": "a calculated one from the Alexandria database"}, "ground_state": {"method": "r²SCAN", "program": "dft", "energy_above_hull_meV_per_atom": 77, "magnetic_order": "none"}, "notes_on_the_results": {"notes": ["The conductivity isn't settled, since at 600 K the calculated widths of its phonons are on average 17.1% of their frequencies, counting none as over 100%, and we trust this perturbation theory only up to 8%. The fitted force constants give no imaginary phonon.", "The solution itself came to 1.53 W/(m K), as a mean over directions. That and the figures below may be far off, and count as no values. In our tests, crystals that were too anharmonic mostly came out at 0.4 to 0.9 times their measured conductivities, but CuI at 4 times. The force constants were fitted to the forces in 46 randomly displaced supercells, with Born charges found by perturbation theory with r²SCAN.", "By direction, the solution came to 1.75 W/(m K) along a, 1.51 along b and 1.31 along c.", "The heat capacity is 3.07 MJ/(m³ K). In displacements as large as classical thermal motion's, the cubic forces are 20% of the harmonic ones. The strongest bonds set that figure, which says little of a loosely held atom. Over all the modes, most of which carry little heat, the phonons' widths are on average 17.1% of their frequencies. Four-phonon collisions make 24% of the scattering of those that carry the heat.", "Half of the heat is carried by phonons below 51 cm⁻¹, and nine tenths below 333, in a spectrum that reaches 953 and whose widest gap runs from 695 to 855. Half is carried by free paths of over 7.0 nm, in modes that hold 0.27% of the heat capacity. Half is carried by phonons that are faster than 2.9 km/s, and half by those that live longer than 2.3 ps. These medians follow whichever modes still carry the heat, so more scattering can raise them.", "By frequency, in steps of 100 cm⁻¹ from zero, the shares of the heat are 74, 11, 4, 2, 3 and 2%, with 3% above 600. By branch, counted from the lowest at each wavevector, the first 6 carry 12, 36, 6, 3, 11 and 1%, and the other 90 together 30%.", "These are the 8 modes with the largest shares of the heat on this mesh of 165 wavevectors, each with its number of equivalent wavevectors, its frequency, speed and lifetime, and their joint share: branch 2 at q = (0, 1/11, 0), ×2, 30 cm⁻¹, 3.5 km/s, 28 ps, 11.7%; branch 2 at q = (1/5, 0, 0), ×2, 33 cm⁻¹, 3.3 km/s, 25 ps, 10.7%; branch 5 at q = (0, 0, 1/3), ×2, 43 cm⁻¹, 5.5 km/s, 5.7 ps, 5.2%; branch 2 at q = (1/5, 0, 1/3), ×4, 38 cm⁻¹, 3.1 km/s, 7.2 ps, 4.2%; branch 3 at q = (1/5, 0, 0), ×2, 55 cm⁻¹, 5.8 km/s, 2.8 ps, 3.6%; branch 1 at q = (1/5, 0, 1/3), ×4, 36 cm⁻¹, 2.9 km/s, 6.1 ps, 3.0%; branch 5 at q = (0, 1/11, 1/3), ×4, 65 cm⁻¹, 5.5 km/s, 1.7 ps, 2.8%; branch 5 at q = (1/5, 0, 1/3), ×4, 67 cm⁻¹, 5.4 km/s, 1.3 ps, 2.3%. The modes nearest Γ also stand for the longer waves that the mesh misses, so their shares, and those of the lowest frequencies, depend on the mesh. The four-phonon rates are sampled at random, so the lifetime and share of a mode that is scattered mostly that way can be far off.", "It would be 19% higher without four-phonon scattering, the same with one isotope of each element, and the same by relaxation times. Tunnelling between modes gives 55% of it, or 0.84 W/(m K), which is left out of the shares of the heat above. Our own correction for the longest sound waves, which phono3py's mesh samples poorly, gives 10% of the conductivity. In grains of 100 nm, whose walls scatter every phonon, it is 1.39 W/(m K), or 91% as much. That includes 0.84 W/(m K) of tunnelling, which was calculated again with the walls' scattering added to the modes' widths. Of the heat in those grains, tunnelling aside, half is carried below 60 cm⁻¹ and nine tenths below 405, and the lowest three branches carry 46%. With tunnelling, the conductivity within such a grain is 1.57 W/(m K) along a, 1.35 along b and 1.25 along c. Tunnelling isn't calculated again for the mean values without four-phonon scattering and with one isotope of each element, but is held at 0.84 W/(m K).", "By the fitted force constants, the lowest optical mode at Γ is 43 cm⁻¹, moving the atoms mostly along a, with 57% of its kinetic energy on In (49% on In2), 29% on O (11% on O1) and 13% on Sn; and the lowest mode of the waves that double the cell, at q = (0, 0, 1/2), is 28 cm⁻¹, moving the atoms mostly along a, with 55% of its kinetic energy on In (32% on In2 and 23% on In1), 24% on Sn and 20% on O. Under 40 cm⁻¹ the fit can be off by tens of cm⁻¹, and can hide a weak instability. A mode can be low because its atoms are heavy, so these shares needn't show which atom is held most loosely.", "At 600 K its phonons are strongly damped. Heat then also shifts their frequencies, which is left out, and can change the value by a third or more.", "A separate calculation of its harmonic spectrum, by frozen waves, found no imaginary mode at its own wavevectors."]}, "run_times": {"this_property": ["Drawing of randomly displaced supercells: 2 s on 4 vCPUs (AMD EPYC).", "r²SCAN single point, 50 runs: from 8 s (96 atoms, 4 k-points) to 2.1 min (160 atoms, 12 k-points) on 16 vCPUs, summing to 34 min.", "r²SCAN DFPT permittivity and Born charges with their ground state (32 atoms, 36 k-points, further k-points of its own for the field's response): 3.2 min on 16 vCPUs (Intel Xeon).", "phono3py and FourPhonon, phonon Boltzmann transport with three-phonon scattering and randomly sampled four-phonon processes, after a fit of force constants to given forces (32 atoms, 165 three-phonon q-points): 5.2 min on 16 vCPUs (AMD EPYC).", "Together these used 11 vCPU-hours."]}}